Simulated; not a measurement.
{"formula": "MgAl2O4", "space_group": "Fd-3m", "property": "the phonon spectrum, its stability, and the vibrational entropy and zero-point energy", "method": {"name": "harmonic phonons, starting from the crystal as relaxed in r²SCAN", "program": "dft", "settings": {"functional": "r2SCAN"}, "run_in": "r²SCAN", "as_run": ["Harmonic phonons with r²SCAN, by frozen waves at 8 distinct wavevectors, interpolated by phonopy from a superlattice that is at least 22 Å across. The LO–TO splitting is from Born charges and ε∞ found by perturbation theory with r²SCAN."], "by_quantity": ["standard entropy: r²SCAN, harmonic, at 298 K", "heat capacity: r²SCAN, harmonic, at constant volume, at 298 K", "highest phonon at Γ without LO–TO splitting: r²SCAN, harmonic"], "in_general": "Force constants come from frozen waves, after relaxing the crystal again if the functional is another, and the LO–TO splitting from Born charges. Anharmonicity is left out, so a structure that heat keeps stable can have imaginary modes. Soft modes depend strongly on the cell, and therefore on the functional. Nine in ten simple crystals' entropies lie within 6% of measured ones (76 tests; CRC Handbook; Robie and Hemingway, 1995). The DFT code gives the forces and Born charges. Our own scripts find the force constants and frequencies at the calculated wavevectors. phonopy interpolates between them, and the scripts sum over its modes."}, "notes": ["Harmonic phonons with r²SCAN, by frozen waves at 8 distinct wavevectors, interpolated by phonopy from a superlattice that is at least 22 Å across. The LO–TO splitting is from Born charges and ε∞ found by perturbation theory with r²SCAN.", "Dispersion: every mode's frequency in cm⁻¹ along three lines from Γ, in the reciprocal axes of the conventional cell, up to the wave that doubles the primitive cell. A point with * is interpolated. At ζ = 0 the modes have the field of a long wave along that line."], "values": {"has_no_imaginary_phonon_by_r²SCAN": true, "lowest_optical_phonon_at_Γ_(negative_if_imaginary)_by_r²SCAN_in_cm⁻¹": 266, "highest_phonon_at_Γ_without_the_LO_shift_by_r²SCAN_in_cm⁻¹": 770, "lowest_phonon_among_the_waves_that_double_the_cell_(negative_if_imaginary)_by_r²SCAN_in_cm⁻¹": 143, "most_imaginary_phonon_(negative_or_0_if_there_is_none)_by_r²SCAN_in_cm⁻¹": 0, "top_of_the_phonon_spectrum_by_r²SCAN_in_cm⁻¹": 855, "mean_phonon_frequency_by_r²SCAN_in_cm⁻¹": 474, "ratio_of_the_lowest_phonon_gap's_upper_edge_to_its_lower_(1_if_there_is_no_gap)_by_r²SCAN": 1, "zero-point_energy_by_r²SCAN_in_meV_per_atom": 88.1, "vibrational_entropy_at_298_K_by_r²SCAN_in_J/(K·mol_of_atoms)": 11.3, "harmonic_heat_capacity_at_298_K_by_r²SCAN_in_J/(K·mol_of_atoms)": 16.4}, "structure": {"origin_choice": 2, "cell": {"a": 8.084}, "sites": [["Mg", "8a", 0.125, 0.125, 0.125], ["Al", "16d", 0.5, 0.5, 0.5], ["O", "32e", 0.2636, 0.2636, 0.2636]], "relaxed_in": "r²SCAN", "starting_structure": "a measured one from the Crystallography Open Database"}, "notes_on_the_results": {"notes": ["Stability: no mode is imaginary at the wavevectors that were calculated, and the interpolation finds none between them, though it can miss a weak instability to a uniform strain.", "At Γ the optical modes are at 266 (×3), 310 (×3), 315 (×3), 345 (×3), 395 (×2), 409 (×2), 459 (×3), 477 (×3), 560 (×3), 583 (×3), 604 (×2), 662, 671 (×3), 675 (×3), 754 and 770 cm⁻¹. That is without the field of a longitudinal wave, with which the highest is 855 cm⁻¹. No mode elsewhere is higher.", "On the zone's boundary, where a wave doubles the cell, the lowest mode at each point is 143 cm⁻¹ at L and 193 cm⁻¹ at X. The softest has 45% of its kinetic energy on O, 43% on Al and 12% on Mg, and moves the atoms mostly across the wavevector.", "The spectrum has no gap wider than 6 cm⁻¹.", "The mean frequency is 474 cm⁻¹. By element it is 381 for Mg, 429 for Al and 519 for O. At 298 K the root-mean-square displacement along one axis is 0.063 Å for Mg, 0.057 Å for Al and 0.062 Å for O.", "The zero-point energy is 88.1 meV per atom, and the vibrational free energy, with it, is 76 meV per atom at 298 K, 17 at 600 K and −113 at 1000 K. At 298 K the entropy is 11.3 and the heat capacity at constant volume 16.4 J/(K·mol of atoms), which is 66% of 3R. These leave out anharmonicity and thermal expansion.", "Along (ζ, 0, 0), ζ = 0: 0 (×3), 266 (×3), 310 (×2), 314, 315 (×3), 345 (×3), 396 (×2), 409 (×2), 459 (×3), 477 (×2), 560 (×3), 581, 583 (×2), 604 (×2), 618, 662, 671 (×3), 675 (×2), 754, 770, 855; ζ = 1/2: 128 (×2), 181, 244 (×2), 284, 298, 312 (×2), 337, 340 (×3), 378 (×2), 394, 401, 429, 444, 455 (×2), 486 (×2), 490, 506 (×2), 537, 541, 588, 594, 615 (×2), 620, 635, 655 (×2), 680 (×2), 698, 770, 773, 826; ζ = 1: 193 (×2), 225 (×2), 300 (×2), 317 (×2), 327 (×2), 345 (×2), 388 (×2), 395 (×2), 429 (×2), 434 (×2), 445 (×2), 496 (×2), 497 (×2), 537 (×2), 545 (×2), 646 (×2), 646 (×2), 664 (×2), 665 (×2), 712 (×2), 796 (×2).", "Along (ζ, ζ, 0), ζ = 0: as above; ζ = 1/2: 124, 184, 225, 242, 263, 284, 292, 308, 318, 333, 336, 358, 375, 386, 394, 401, 426, 432, 435, 450, 463, 469, 474, 485, 486, 501, 530, 564, 565, 589, 605, 610, 615, 626, 652, 659 (×2), 679, 719, 777, 784, 817; ζ = 1: 193 (×2), 225 (×2), 300 (×2), 317 (×2), 327 (×2), 345 (×2), 388 (×2), 395 (×2), 429 (×2), 434 (×2), 445 (×2), 496 (×2), 497 (×2), 537 (×2), 545 (×2), 646 (×2), 646 (×2), 664 (×2), 665 (×2), 712 (×2), 796 (×2).", "Along (ζ, ζ, ζ), ζ = 0: as above; ζ = 1/4: 88 (×2), 184, 252 (×2), 259, 309 (×2), 316, 324 (×2), 350, 357 (×2), 366, 413 (×2), 425 (×2), 448, 470 (×2), 484 (×2), 490, 536 (×2), 586, 588 (×2), 599 (×2), 606, 638, 660 (×2), 671 (×2), 707, 764, 780, 844; ζ = 1/2: 143 (×2), 216 (×2), 255, 288, 308 (×2), 352 (×2), 362, 366 (×2), 368, 393, 398, 426 (×2), 430, 442 (×2), 487 (×2), 488 (×2), 506 (×2), 572, 578, 585 (×2), 598 (×2), 650, 657 (×2), 659 (×2), 717, 774, 806, 820."]}, "run_times": {"this_calculation": ["r²SCAN single point, 15 runs: from 3 s (14 atoms, 4×4×4 k-mesh) to 24 s (28 atoms, 32 k-points) on 4 vCPUs (Intel Xeon), summing to 4.4 min.", "r²SCAN single point, 33 runs (56 atoms, 16 k-points): 14 to 58 s each on 16 vCPUs (Intel Xeon), summing to 13 min.", "r²SCAN DFPT permittivity and Born charges with their ground state (14 atoms, 4×4×4 k-mesh, 4×4×4 k-mesh for the field's response in a reduced basis): 45 s on 4 vCPUs (Intel Xeon).", "phonopy, phonon spectrum and thermal properties from given force constants (14 atoms): 6 s on 4 vCPUs (AMD EPYC).", "phonopy, phonon dispersion from given force constants (14 atoms): 3 s on 4 vCPUs (AMD EPYC).", "Together these used 3.9 vCPU-hours."]}}